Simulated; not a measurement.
{"formula": "Pb2YUS6", "space_group": "R3", "property": "altermagnetism and spin splitting", "method": {"name": "r²SCAN+rVV10", "program": "dft", "known_error": "Its classing of a given order agreed with a second analysis for all 137 antiferromagnets in our tests, so it is as sure as the calculated order and structure."}, "notes": ["The values leave out spin–orbit coupling.", "The remaining notes are on the crystal's structure and ground state.", "A partly filled 5f shell has several states in r²SCAN, and a calculation can end in one that is up to 0.1 eV per atom above the lowest, with another gap and another ranking of the magnetic orders.", "The moments on uranium are the spins alone, without the orbital moment, which opposes the spin and is usually as large or larger. The real moments on uranium, and their order, may be quite different, or they may vanish.", "r²SCAN puts the filled 5f levels of uranium too high and the empty ones too low, so the real gap may be much wider than r²SCAN's.", "With spin–orbit coupling a gap in r²SCAN+rVV10 is usually too narrow, so it needn't be nearer the real one than the gap without.", "r²SCAN+rVV10 can choose the wrong magnetic order, or give one to a crystal that really has none."], "values": {"is_altermagnet": false, "largest_spin_moment_within_a_sphere_μB": 1.19}, "structure": {"cell": {"a": 7.153, "c": 17.985}, "sites": [["Pb", "3a", 0, 0, 0], ["Pb", "3a", 0, 0, 0.4968], ["Y", "3a", 0, 0, 0.2091], ["U", "3a", 0, 0, 0.7061], ["S", "9b", 0.0665, 0.3393, 0.7814], ["S", "9b", 0.069, 0.7121, 0.2829]], "relaxed_in": "r²SCAN+rVV10", "starting_structure": "a calculated one from the Alexandria database"}, "ground_state": {"method": "r²SCAN+rVV10", "program": "dft", "energy_above_hull_meV_per_atom": 44, "magnetic_order": "antiferromagnetic"}, "notes_on_the_results": {"notes": ["In the calculated order, spins are parallel out to 7.15 Å, and opposed in all of the U–U pairs at 7.28 Å and in all at 10.21 Å. The real crystal's pattern can be another.", "It isn't an altermagnet, since a translation takes one spin's atoms to the other's, which makes the two spins' bands the same at every k-point. None of the orders that were searched is one.", "The remaining notes are on the crystal's structure and ground state.", "The spins lie 7.2 Å or more apart and hardly couple, so they would be paramagnetic at all but the lowest temperatures."]}}